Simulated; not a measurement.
{"series": "Guests making the same hops into vacancies of amorphous Ta₅₀N₃₂O₁₈, in which only the guest changes", "guest": "Re", "host": "amorphous Ta₅₀N₃₂O₁₈", "what": "One Re atom on a site of Ta, hopping into a vacancy of that site's element beside it. A real glass needn't diffuse by vacancies, which can close up, above all when it's warm.", "method": "Plane-wave PAW DFT in our DFT code, in neutral cells at the host's own lattice, with a Gaussian smearing of 0.1 eV and no vibrational terms. r²SCAN relaxed the atoms to about 0.025 eV/Å, and ran climbing-image elastic bands to 0.06, at the one k-point (¼, ¼, ¼) and without the program's default test that a top has only one unstable direction. Its energies are single points with a search for lower electronic states, on a shifted 2×2×2 mesh, with a smooth cutoff centred on 540 eV, and are extrapolated to no smearing. PBEsol and RPBE have the same structures, scaled to the host's volume in that functional, with no relaxation or search of their own, so a very low barrier can come out negative. They start from r²SCAN's state, or for a foreign guest from V to Ni afresh, with a moment on it.", "search": "The learned potential PET-MAD-S 1.6 tried 24 random vacancies, each with up to three of its nearest like atoms. 22 stayed open at both ends of a hop with a barrier, and each took its easiest such hop. r²SCAN ran 12 of them for the host's own atom, and these are among those that it confirmed. So they aren't a fair sample of all its sites, and probably favour that atom over a guest. A guest starts from that atom's band. The potential also relaxed three bowed paths for it, and r²SCAN ran the lowest that went another way, if that was about as low. Other neighbours' hops, and the vacancy's way back round the guest, weren't tried.", "definitions": "The substitution energy is that of exchanging a host atom for the guest, with both elements as reservoirs. It and the binding count from any lower state to which the host relaxed once its atom was put back (host_settled_by_eV). A vacancy's formation energy is against its own element too. The binding is positive where the guest makes the vacancy cheaper to form. The barrier is the path's top over its start. The activation over the host's own atom is the guest's barrier, less that atom's on the same hop and less the binding. An element's reference is its crystal, relaxed in each functional: hexagonal close-packed Re; body-centred cubic Ta. A rate is (kT/h) exp(−barrier/kT), with that prefactor assumed, for a guest that is already at the start. It ignores the hop back, and so is no rate of diffusion. Neighbours lie within 0.45 Å of the sum of the two covalent radii. Charges and volumes are Bader's, and are null where the program warned of unstable basins at or beside the guest, and for Be, whose charges proved erratic. Moments are Hirshfeld's, and in a host that is otherwise no magnet a small one on the cell alone may be an artefact. atoms_near lists those within 3.6 Å of the guest, by their x, y and z from it in Å. band is at the one k-point, and gives each image's distance of the guest from its start in Å, and its energy in eV. Of the other bands, an unfinished one was usually stopped as too high, so its top is no saddle, and one to no well ends under 0.05 eV below its top. band's_warnings are the program's own codes. estimated_change_at_a_relaxed_volume_eV comes from the pressures and the bulk modulus, and isn't included in any value.", "lab_check": "This sort of host hasn't been checked. In metallic glasses, changes between guests in the main method's mean activation over the host's own atom missed those in measured activation energies of diffusion by 105% of their size.", "known_errors": "Sites differ, and one guest's barriers in one host scatter by a median 60% of their mean. A missed path leaves a barrier too high. Twice as many bowed paths from another seed moved 48 barriers by a mean of 0.000 eV (0.0% of their mean size). Going from the one k-point to the mesh moved 1309 barriers of voids and vacancies by a mean of 0.05 eV (5% of their mean size), and a 3×3×3 mesh then moved 16 voids' barriers by a mean of 0.02 eV (1% of their mean size). VASP's r²SCAN, on the same structures, differed from 23 barriers by a mean of 0.005 eV (0.5% of their mean size). The test of a top's order left 13 voids' barriers unchanged, 12 of them in metallic glasses. Three more, in trial cells of nitrides, gave no comparison, as the repeat found a lower start. No larger cell was tried.", "the_host": {"cells": "3 periodic cells with no surface, chosen from four or five for a low energy and no strong Bragg peak, though so small a cell can be partly ordered or demixed. Learned potentials quenched them from the melt (NEP89, under 1 GPa, at about 100 and 600 K/ps; PET-MAD-S 1.6 at about 300 K/ps), with springs to keep hot anions from pairing. The learned PET-MAD-S 1.6 annealed each briefly and kept whichever of 410 or more local disturbances, swaps of unlike atoms among them, lowered it, and r²SCAN relaxed it to about zero stress. Such a glass can still settle further, and a deposited film can be more porous, less pure or crystalline.", "atoms_in_a_cell": {"N": 36, "O": 20, "Ta": 56}, "in_r²SCAN_without_spin": {"density_g_cm3": 13.16, "one_cell's_rough_bulk_modulus_GPa": 230, "states_at_the_Fermi_level_per_eV_and_atom": 0.28, "mean_Bader_charges_e": {"N": -1.71, "O": -1.29, "Ta": 1.56}}}, "over_the_hops": {"on_Ta_sites": {"substitution_energy_eV": {"count": 4, "mean": {"r²SCAN": 1.36, "PBEsol": 1.35, "RPBE": 1.24}, "r²SCAN's_range": [1.02, 2.22], "r²SCAN's_standard_error": 0.29, "methods'_agreement_beyond_0.05_eV": {"on_each_member's_sign": {"agree": 4, "disagree": 0}, "on_each_pair's_order": {"agree": 4, "disagree": 0, "too_close_to_tell": 2}}}, "binding_to_the_vacancy_eV": {"count": 2, "mean": {"r²SCAN": -0.02, "PBEsol": -0.06, "RPBE": -0.07}, "r²SCAN's_range": [-0.05, 0.02], "r²SCAN's_standard_error": 0.03, "methods'_agreement_beyond_0.05_eV": {"on_each_member's_sign": {"agree": 1, "disagree": 0, "too_close_to_tell": 1}, "on_each_pair's_order": {"agree": 1, "disagree": 0}}}, "barrier_eV": {"count": 4, "mean": {"r²SCAN": 1.95, "PBEsol": 1.88, "RPBE": 1.97}, "r²SCAN's_range": [0.97, 2.88], "r²SCAN's_standard_error": 0.42, "methods'_agreement_beyond_0.05_eV": {"on_each_member's_sign": {"agree": 4, "disagree": 0}, "on_each_pair's_order": {"agree": 6, "disagree": 0}}}, "activation_over_the_host's_own_atom_eV": {"count": 2, "mean": {"r²SCAN": 0.71, "PBEsol": 0.77, "RPBE": 0.96}, "r²SCAN's_range": [0.57, 0.84], "r²SCAN's_standard_error": 0.13, "methods'_agreement_beyond_0.05_eV": {"on_each_member's_sign": {"agree": 2, "disagree": 0}, "on_each_pair's_order": {"agree": 1, "disagree": 0}}}}}, "hops": [{"hop": 1, "cell": 1, "between_sites_of": "Ta", "barrier_eV": {"r²SCAN": 2.88, "PBEsol": 2.86, "RPBE": 2.96}, "end_over_start_eV": {"r²SCAN": 1.64, "PBEsol": 1.63, "RPBE": 1.77}, "substitution_energy_eV": {"r²SCAN": 2.22, "PBEsol": 2.1, "RPBE": 1.87}, "binding_to_the_vacancy_eV": {"r²SCAN": -0.05, "PBEsol": -0.15, "RPBE": -0.24}, "activation_over_the_host's_own_atom_eV": {"r²SCAN": 0.84, "PBEsol": 0.88, "RPBE": 1.4}, "barrier_of_the_host's_own_atom_eV": {"r²SCAN": 2.1, "PBEsol": 2.14, "RPBE": 1.8}, "vacancy's_formation_energy_with_no_guest_eV": {"r²SCAN": 0.29, "PBEsol": 0.33, "RPBE": -0.15}, "log10_of_the_hop's_rate_per_s": {"100 °C": {"r²SCAN": -26.1, "PBEsol": -25.8, "RPBE": -27.1, "spread": 1.3}, "400 °C": {"r²SCAN": -8.5, "PBEsol": -8.3, "RPBE": -9.0, "spread": 0.7}}, "in_r²SCAN": {"with_no_vacancy": {"distance_from_the_site_Å": 0.3, "neighbours": {"N": {"count": 4, "shortest_Å": 1.97, "mean_Å": 2.12}, "Ta": {"count": 10, "shortest_Å": 2.72, "mean_Å": 3.1}}, "charge_e": 0.61, "volume_Å³": 15.6, "moment_μB": 0.0}, "at_the_start": {"neighbours": {"N": {"count": 4, "shortest_Å": 1.97, "mean_Å": 2.11}, "Ta": {"count": 11, "shortest_Å": 2.61, "mean_Å": 3.23}}, "charge_e": 0.65, "volume_Å³": 16.2, "moment_μB": 0.0, "atoms_near": "N -0.86 1.72 -0.40; N 1.77 -0.91 -0.70; N -0.84 -1.92 0.28; N 0.84 -0.71 1.97; Ta -1.44 -0.83 -2.01; Ta 1.34 0.45 -2.43; Ta -2.59 -0.83 0.73; Ta 0.66 -2.71 -0.98; N -3.06 0.35 -1.10; N 0.03 1.91 2.66; O 1.41 2.33 -1.89; Ta 2.01 1.14 2.38; Ta 2.76 -1.54 1.04; Ta -0.24 3.21 0.94; O 1.93 2.78 0.73; Ta -0.20 -2.75 2.17; Ta -0.56 0.07 3.48; O 3.38 0.61 0.99"}, "at_the_top": {"neighbours": {"N": {"count": 1, "shortest_Å": 2.28, "mean_Å": 2.28}, "O": {"count": 5, "shortest_Å": 2.05, "mean_Å": 2.08}, "Ta": {"count": 7, "shortest_Å": 2.63, "mean_Å": 3.22}}, "charge_e": 1.53, "volume_Å³": 13.6, "moment_μB": 0.5, "cell's_moment_μB": 0.7, "moment's_size_in_each_method_μB": {"r²SCAN": 0.5, "PBEsol": 0.0, "RPBE": 0.0}, "atoms_near": "O 0.74 -0.75 1.76; O 0.72 -0.98 -1.66; O -0.97 0.97 1.55; O -1.34 0.86 -1.33; O 1.07 1.68 -0.84; N -0.78 -2.14 0.08; Ta -1.54 -1.17 -1.78; Ta -0.62 2.86 -0.57; O 2.94 0.67 0.68; Ta 2.61 -1.08 1.47; Ta -0.86 -0.39 3.15; N 2.09 -2.59 0.11; Ta 0.53 -3.12 -1.32; Ta 2.24 2.59 0.57; Ta -0.24 -3.04 1.86"}, "moving_most_across_the_top": "O, 2.2 Å from the guest", "at_the_end": {"neighbours": {"O": {"count": 6, "shortest_Å": 2.01, "mean_Å": 2.11}, "Ta": {"count": 6, "shortest_Å": 2.69, "mean_Å": 3.04}}, "charge_e": 1.34, "volume_Å³": 13.4, "moment_μB": 0.0}, "jump_Å": 3.88, "neighbours_left_behind": 13, "other_atoms_that_moved_over_1_Å": [], "band": [[0.0, 0.0], [0.5, 1.44], [1.6, 2.49], [2.0, 2.14], [2.1, 2.04], [2.4, 2.26], [2.7, 2.75], [2.9, 2.4], [3.1, 2.78], [3.6, 2.32], [3.9, 1.61]], "moved_with_spin": false, "rise_in_the_cell's_pressure_from_start_to_top_GPa": -0.17, "estimated_change_at_a_relaxed_volume_eV": {"barrier": -0.01}}}, {"hop": 2, "cell": 1, "between_sites_of": "Ta", "barrier_eV": {"r²SCAN": 2.31, "PBEsol": 2.5, "RPBE": 2.37}, "end_over_start_eV": {"r²SCAN": 1.48, "PBEsol": 1.45, "RPBE": 1.7}, "substitution_energy_eV": {"r²SCAN": 1.02, "PBEsol": 1.0, "RPBE": 0.93}, "binding_to_the_vacancy_eV": {"r²SCAN": 0.02, "PBEsol": 0.04, "RPBE": 0.1}, "activation_over_the_host's_own_atom_eV": {"r²SCAN": 0.57, "PBEsol": 0.65, "RPBE": 0.52}, "barrier_of_the_host's_own_atom_eV": {"r²SCAN": 1.73, "PBEsol": 1.81, "RPBE": 1.76}, "vacancy's_formation_energy_with_no_guest_eV": {"r²SCAN": 1.15, "PBEsol": 1.38, "RPBE": 0.66}, "log10_of_the_hop's_rate_per_s": {"100 °C": {"r²SCAN": -18.4, "PBEsol": -20.9, "RPBE": -19.2, "spread": 2.5}, "400 °C": {"r²SCAN": -4.2, "PBEsol": -5.6, "RPBE": -4.6, "spread": 1.4}}, "in_r²SCAN": {"with_no_vacancy": {"distance_from_the_site_Å": 0.1, "neighbours": {"N": {"count": 3, "shortest_Å": 2.11, "mean_Å": 2.18}, "Ta": {"count": 11, "shortest_Å": 2.8, "mean_Å": 3.02}}, "charge_e": -0.2, "volume_Å³": 18.4, "moment_μB": 0.0}, "at_the_start": {"neighbours": {"N": {"count": 3, "shortest_Å": 2.05, "mean_Å": 2.14}, "Ta": {"count": 10, "shortest_Å": 2.83, "mean_Å": 2.96}}, "charge_e": -0.09, "volume_Å³": 17.8, "moment_μB": 0.0, "atoms_near": "N 1.15 1.68 0.23; N -0.29 -1.52 -1.50; N -1.86 0.83 0.84; Ta -0.70 -2.74 0.23; Ta 1.85 0.92 2.03; Ta -0.81 -0.01 -2.78; Ta 2.73 0.59 -0.78; Ta -1.19 -0.04 2.66; Ta 0.28 2.51 -1.53; Ta -2.77 -0.99 0.29; Ta 2.08 -1.72 1.31; Ta 1.67 -1.72 -1.83; Ta -2.59 1.67 -1.04; N -2.77 -0.35 -1.70; N -1.69 -2.02 1.97; O 1.43 -3.02 -0.18"}, "at_the_top": {"neighbours": {"N": {"count": 2, "shortest_Å": 1.94, "mean_Å": 1.98}, "Ta": {"count": 8, "shortest_Å": 2.54, "mean_Å": 3.21}}, "charge_e": 0.16, "volume_Å³": 22.6, "moment_μB": 0.5, "cell's_moment_μB": 0.5, "moment's_size_in_each_method_μB": {"r²SCAN": 0.5, "PBEsol": 0.0, "RPBE": 0.0}, "atoms_near": "N 1.28 0.78 -1.23; N -2.00 -0.31 -0.10; Ta 1.97 -0.83 1.38; Ta 0.01 1.48 -2.63; Ta -2.00 -1.39 1.83; Ta 2.51 -0.79 -1.80; Ta 1.01 2.24 2.09; N 0.19 3.18 0.53; N -1.55 2.46 -1.67; Ta 2.57 2.30 -0.82; N 3.53 0.47 0.04; Ta -2.81 0.57 -2.10; Ta 0.42 -0.14 3.53"}, "moving_most_across_the_top": "the guest", "at_the_end": {"neighbours": {"N": {"count": 5, "shortest_Å": 2.08, "mean_Å": 2.19}, "Ta": {"count": 12, "shortest_Å": 2.74, "mean_Å": 3.2}}, "charge_e": 0.77, "volume_Å³": 15.0, "moment_μB": 0.3, "cell's_moment_μB": 0.3, "moment's_size_in_each_method_μB": {"r²SCAN": 0.3, "PBEsol": 0.0, "RPBE": 0.0}}, "jump_Å": 2.84, "neighbours_left_behind": 7, "other_atoms_that_moved_over_1_Å": [], "band": [[0.0, 0.0], [0.1, 0.23], [0.3, 0.04], [0.2, 0.2], [0.5, 0.92], [0.9, 1.54], [1.6, 2.39], [2.4, 1.81], [2.6, 1.17], [2.6, 1.59], [2.8, 1.62]], "band's_warnings": ["neb_end_point"], "moved_with_spin": false, "rise_in_the_cell's_pressure_from_start_to_top_GPa": 1.08, "estimated_change_at_a_relaxed_volume_eV": {"barrier": 0.0}}}, {"hop": 3, "cell": 2, "between_sites_of": "Ta", "no_binding": "The guest's places with and without the vacancy are 1.1 Å apart, so the difference between two sites might count as binding.", "barrier_eV": {"r²SCAN": 0.97, "PBEsol": 0.83, "RPBE": 0.96}, "end_over_start_eV": {"r²SCAN": 0.43, "PBEsol": 0.51, "RPBE": 0.44}, "substitution_energy_eV": {"r²SCAN": 1.15, "PBEsol": 1.15, "RPBE": 1.07}, "barrier_of_the_host's_own_atom_eV": {"r²SCAN": 0.73, "PBEsol": 0.62, "RPBE": 0.75}, "vacancy's_formation_energy_with_no_guest_eV": {"r²SCAN": 0.76, "PBEsol": 0.92, "RPBE": 0.44}, "log10_of_the_hop's_rate_per_s": {"100 °C": {"r²SCAN": -0.2, "PBEsol": 1.7, "RPBE": 0.0, "spread": 1.9}, "400 °C": {"r²SCAN": 5.9, "PBEsol": 6.9, "RPBE": 6.0, "spread": 1.0}}, "in_r²SCAN": {"with_no_vacancy": {"distance_from_the_site_Å": 0.2, "neighbours": {"N": {"count": 3, "shortest_Å": 2.05, "mean_Å": 2.15}, "O": {"count": 1, "shortest_Å": 2.17, "mean_Å": 2.17}, "Ta": {"count": 8, "shortest_Å": 2.59, "mean_Å": 2.93}}, "charge_e": 0.2, "volume_Å³": 16.7, "moment_μB": 0.0}, "at_the_start": {"neighbours": {"N": {"count": 3, "shortest_Å": 1.9, "mean_Å": 2.0}, "Ta": {"count": 6, "shortest_Å": 2.65, "mean_Å": 2.99}}, "charge_e": 0.74, "volume_Å³": 16.9, "moment_μB": 0.0, "atoms_near": "N -0.02 -0.06 1.90; N 1.81 -0.90 0.03; N -1.41 -1.47 -0.45; Ta 2.39 1.12 -0.22; Ta -1.79 -0.48 -2.16; Ta 0.13 1.75 -2.30; O 1.85 0.57 -2.26; Ta 1.83 -1.30 2.10; Ta 1.08 1.60 2.54; O -2.77 1.55 0.43; Ta 0.45 3.24 0.24; O 0.55 -3.28 -0.20; N -1.34 3.01 -0.93; N -0.69 2.69 2.04"}, "at_the_top": {"neighbours": {"N": {"count": 4, "shortest_Å": 2.08, "mean_Å": 2.32}, "O": {"count": 1, "shortest_Å": 2.17, "mean_Å": 2.17}, "Ta": {"count": 7, "shortest_Å": 2.59, "mean_Å": 3.06}}, "charge_e": 0.74, "volume_Å³": 15.8, "moment_μB": 0.0, "atoms_near": "N -0.94 -1.83 -0.26; N 0.58 -0.48 1.95; O -1.86 0.93 0.60; N -0.52 2.31 -0.78; Ta -1.14 -0.96 -2.12; N 2.26 -1.31 0.03; Ta 0.79 1.30 -2.32; Ta 2.87 0.61 -0.15; Ta 1.17 2.88 0.35; N -0.06 2.32 2.13; Ta -2.38 1.55 -1.39; O 2.43 0.08 -2.18; Ta 1.65 1.15 2.65; N -1.22 0.96 -3.08; Ta 2.32 -1.67 2.01"}, "moving_most_across_the_top": "the guest", "at_the_end": {"neighbours": {"N": {"count": 4, "shortest_Å": 2.04, "mean_Å": 2.12}, "O": {"count": 1, "shortest_Å": 2.12, "mean_Å": 2.12}, "Ta": {"count": 8, "shortest_Å": 2.77, "mean_Å": 3.09}}, "charge_e": 0.96, "volume_Å³": 15.1, "moment_μB": 0.4, "cell's_moment_μB": 0.5, "moment's_size_in_each_method_μB": {"r²SCAN": 0.4, "PBEsol": 0.0, "RPBE": 0.0}}, "jump_Å": 1.33, "neighbours_left_behind": 2, "other_atoms_that_moved_over_1_Å": [], "band": [[0.0, 0.0], [0.1, 0.11], [0.4, 0.53], [0.8, 0.97], [1.1, 0.75], [1.1, 0.65], [1.3, 0.47]], "moved_with_spin": false, "rise_in_the_cell's_pressure_from_start_to_top_GPa": -0.56, "estimated_change_at_a_relaxed_volume_eV": {"barrier": -0.04}}}, {"hop": 4, "cell": 3, "between_sites_of": "Ta", "no_binding": "The guest's places with and without the vacancy are 1.1 Å apart, so the difference between two sites might count as binding.", "doubts": ["Some of these results are doubtful; see the notes after them."], "barrier_eV": {"r²SCAN": 1.62, "PBEsol": 1.33, "RPBE": 1.61}, "end_over_start_eV": {"r²SCAN": 0.95, "PBEsol": 0.31, "RPBE": 0.91}, "substitution_energy_eV": {"r²SCAN": 1.06, "PBEsol": 1.16, "RPBE": 1.09}, "barrier_of_the_host's_own_atom_eV": {"r²SCAN": 1.41, "PBEsol": 1.34, "RPBE": 1.49}, "vacancy's_formation_energy_with_no_guest_eV": {"r²SCAN": -0.07, "PBEsol": 0.82, "RPBE": -0.15}, "log10_of_the_hop's_rate_per_s": {"100 °C": {"r²SCAN": -9.1, "PBEsol": -5.1, "RPBE": -8.8, "spread": 4.0}, "400 °C": {"r²SCAN": 1.0, "PBEsol": 3.2, "RPBE": 1.1, "spread": 2.2}}, "in_r²SCAN": {"with_no_vacancy": {"distance_from_the_site_Å": 0.3, "neighbours": {"N": {"count": 3, "shortest_Å": 2.05, "mean_Å": 2.08}, "O": {"count": 1, "shortest_Å": 2.26, "mean_Å": 2.26}, "Ta": {"count": 9, "shortest_Å": 2.69, "mean_Å": 2.94}}, "charge_e": 0.26, "volume_Å³": 15.7, "moment_μB": 0.0}, "at_the_start": {"neighbours": {"N": {"count": 2, "shortest_Å": 2.05, "mean_Å": 2.19}, "O": {"count": 1, "shortest_Å": 2.07, "mean_Å": 2.07}, "Ta": {"count": 8, "shortest_Å": 2.56, "mean_Å": 3.04}}, "charge_e": 0.11, "volume_Å³": 18.1, "moment_μB": 0.0, "atoms_near": "N 1.66 1.16 0.31; O 0.85 -1.83 0.44; N -0.27 -0.96 -2.10; Ta -1.57 0.56 1.94; Ta -2.34 -0.17 -1.32; Ta 1.31 2.13 -1.46; Ta -0.70 -2.63 -1.01; Ta 1.24 1.42 2.24; Ta 0.66 -1.59 2.60; O -1.53 -1.49 2.35; N -0.14 3.19 -0.37; N -3.30 -0.12 0.61; N -0.38 2.00 -2.83; Ta -2.76 -2.15 0.73; N -0.12 0.43 3.56"}, "at_the_top": {"neighbours": {"N": {"count": 3, "shortest_Å": 1.98, "mean_Å": 2.14}, "O": {"count": 1, "shortest_Å": 2.13, "mean_Å": 2.13}, "Ta": {"count": 9, "shortest_Å": 2.61, "mean_Å": 3.08}}, "charge_e": 0.63, "volume_Å³": 16.8, "moment_μB": 0.0, "atoms_near": "N -1.38 -0.44 -1.35; N 0.45 1.51 1.33; O -0.13 -1.47 1.53; N 2.36 -0.22 0.19; Ta 0.13 2.57 -0.44; Ta -1.59 -2.10 -0.01; N 1.33 -0.56 -2.38; Ta -0.35 0.81 -2.77; Ta -0.13 -2.00 -2.27; Ta 1.98 -1.71 1.73; Ta 2.43 1.12 -1.81; O 2.13 2.51 -0.35; Ta -3.27 0.29 -0.43; Ta 2.66 1.42 1.44; N -1.51 2.38 -1.84; Ta 2.75 -1.71 -1.29"}, "moving_most_across_the_top": "the guest", "at_the_end": {"neighbours": {"N": {"count": 4, "shortest_Å": 2.12, "mean_Å": 2.22}, "O": {"count": 1, "shortest_Å": 2.07, "mean_Å": 2.07}, "Ta": {"count": 9, "shortest_Å": 2.71, "mean_Å": 3.01}}, "charge_e": 0.56, "volume_Å³": 15.3, "moment_μB": 0.0, "cell's_moment_μB": 0.3}, "jump_Å": 2.22, "neighbours_left_behind": 6, "other_atoms_that_moved_over_1_Å": [], "band": [[0.0, 0.0], [0.2, 0.44], [0.7, 0.71], [0.7, 0.94], [1.1, 1.29], [1.5, 1.6], [1.9, 1.28], [2.2, 1.02], [2.2, 1.13], [2.2, 1.02], [2.2, 0.95]], "other_bands'_tops_eV": ["1.60"], "moved_with_spin": false, "rise_in_the_cell's_pressure_from_start_to_top_GPa": -0.17, "estimated_change_at_a_relaxed_volume_eV": {"barrier": -0.01}}, "notes_on_the_results": {"doubts": ["At the start, a host atom lies over 1 Å from its place in the hop of the host's own atom."]}}], "run_times": ["r²SCAN relaxations and elastic bands in our DFT code, for a hop into a vacancy, 4 runs (111 atoms): 40 to 63 s each on one H200.", "searches for lower electronic states, and single points in r²SCAN, PBEsol and RPBE, in our DFT code, 6 runs (111 to 112 atoms): 53 to 161 s each on one H200.", "a search for paths on the learned potential PET-MAD-S 1.6, 4 runs (111 atoms): 462 to 725 s each on 4 vCPUs (AMD EPYC, Intel Xeon).", "r²SCAN relaxations and elastic bands in our DFT code, for a hop into a vacancy, 4 runs (111 atoms): 40 to 196 s each on one H100.", "searches for lower electronic states, and single points in r²SCAN, PBEsol and RPBE, in our DFT code, 9 runs (111 to 112 atoms): 52 to 194 s each on one H100.", "r²SCAN relaxations in our DFT code, of a guest on the host's site, 4 runs (112 atoms): 319 to 466 s each on 8 vCPUs (AMD EPYC 9755).", "r²SCAN relaxation of an element's crystal in our DFT code, 2 runs (1 to 2 atoms): 19 to 48 s each on 8 vCPUs (AMD EPYC, Intel Xeon).", "PBEsol relaxation of an element's crystal in our DFT code, 2 runs (1 to 2 atoms): 11 to 14 s each on 8 vCPUs (AMD EPYC, AMD EPYC 9755).", "RPBE relaxation of an element's crystal in our DFT code, 2 runs (1 to 2 atoms): 14 to 35 s each on 8 vCPUs (AMD EPYC, Intel Xeon)."]}